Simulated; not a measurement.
{"formula": "CaMgIr4", "space_group": "F-43m", "property": "electric field gradients and quadrupole couplings", "method": {"name": "r²SCAN", "program": "dft", "known_error": "These runs use the DFT code's usual PAW data, as the ground state did."}, "notes": ["The gradients are for atoms at rest. Vzz is the tensor's principal value of largest size. A coupling is the size of eQVzz/h, for the isotope's tabulated quadrupole moment Q (Stone, IAEA, INDC(NDS)-0833, 2021).", "Spin–orbit coupling is left out, which can move the gradients at and beside Ir. In our tests it moved some heavy elements' by next to nothing, and Bi's in Bi₂Se₃ by over half.", "The gradients are those of the magnetic state, whose order, uneven filling of the orbitals or slight distortion can give a site a gradient or an asymmetry that the structure's symmetry forbids. Where it makes a site's atoms differ, the largest is given. An NQR line leaves out the hyperfine field of that order, which would split it."], "caution": "The crystal's structure or ground state is in some doubt; see the notes after the results.", "structure": {"cell": {"a": 7.427}, "sites": [["Ca", "4a", 0, 0, 0], ["Mg", "4c", 0.25, 0.25, 0.25], ["Ir", "16e", 0.6248, 0.6248, 0.6248]], "relaxed_in": "r²SCAN", "starting_structure": "a calculated one from the Alexandria database"}, "values": {"sites": {"Ca": {"Vzz_1e21_V_per_m2": 0.0}, "Mg": {"Vzz_1e21_V_per_m2": 0.0}, "Ir": {"Vzz_1e21_V_per_m2": -18.0, "asymmetry": 0.0, "Vzz_axis": "along ⟨111⟩", "isotope": "191Ir", "quadrupole_coupling_size_MHz": 355, "highest_NQR_line_MHz": 177}}}, "ground_state": {"method": "r²SCAN", "program": "dft", "energy_above_hull_meV_per_atom": 71, "magnetic_order": "ferromagnetic"}, "notes_on_the_results": {"notes": ["Among the atoms of Ir, Vzz lies along 4 different directions.", "By Löwdin's projections in the DFT code, Ir's d orbitals hold 8.04 electrons, and dxy + dx²−y² − (dxz + dyz)/2 − dz² is +0.37, with z along the axis of Vzz. These counts move charge from anions to cations, so they compare only between sites with like neighbours, and to about 0.03 electron. A positive imbalance makes Vzz more positive, but uneven p orbitals, which aren't counted, often outweigh it.", "The gradient at Ir is less sure than the known error says.", "The remaining notes are on the crystal's structure and ground state.", "DFT often gives a metal weak moments that the real one lacks, so this one's may not be real.", "Spin–orbit coupling takes the ground state's density of states at the Fermi level from 0.55 to 0.88 per eV per atom. So large a change may come from a sharp peak, and is then unreliable.", "Spin–orbit coupling takes the ground state's largest spin moment from 0.23 to 0.13 μB."]}, "run_times": {"this_property": ["r²SCAN single point with electric field gradients (6 atoms, 16×16×16 k-mesh, spin-polarised): 79 s on 4 vCPUs (Intel Xeon).", "r²SCAN single point with electric field gradients on a coarser k-mesh as a check (6 atoms, 12×12×12 k-mesh, spin-polarised): 99 s on 4 vCPUs (Intel Xeon).", "r²SCAN single point (6 atoms, 1,024 k-points, spin-polarised): 28 s on 4 vCPUs (AMD EPYC).", "Together these used 14 vCPU-minutes."]}}